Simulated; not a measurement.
{"formula": "MnVBr4", "space_group": "P2/m", "property": "orbital make-up of the electronic states", "method": {"name": "r²SCAN+U+rVV10 (U = 1.7 eV on Mn and 1 eV on V), with Löwdin's projections of the states", "program": "our DFT code", "known_error": "In our tests on eleven compounds of Cr to Ni, VASP's U, which acts on other orbitals than our DFT code's, gave the d states 1 to 9 points more of the valence edge, in one made the lowest empty state another band's, and moved the d states' centre up by up to 0.4 eV and the anion's p down by up to 0.6 in the five where those were compared, while another choice of orbitals often changes a share by 10 to 60% of itself."}, "notes": ["Our DFT code projects the states on free atoms' orbitals, made orthogonal by Löwdin's method, and our own script averages over energy, so counts and shares are approximate.", "A shell's centre is the mean energy of the middle 80% of its filled states, over all its element's atoms, and its marks are the means around their 10% and 90% points. Its count includes its share of the bonds, so a formally empty shell has one too.", "Energies are from the valence-band top, and states are counted down to −12 eV, or −17 for V 3d and Br 4p. A shell may have gaps between its marks, so its centre is a mean and needn't be a level. Weight in a distant band can pull a mark far out, and the centre too.", "The U lowers the filled states of the shell that it acts on and raises the empty ones, so these figures depend on its size.", "The shares of the highest filled and the lowest empty state are means over any states that are degenerate with them. Those within 0.3 eV can differ, since a flatter band nearby can outweigh that state.", "The rest of the states lies in shells that aren't named, such as most elements' outer s, or in no orbital, as between the atoms. Most metals' empty p shells aren't projected on, so their neighbours' counts and shares take in part of that weight.", "These states are calculated without spin–orbit coupling, which would split Br 4p.", "The remaining notes are on the crystal's structure and ground state.", "In our tests on five chlorides and bromides, the gap in r²SCAN with a U was up to 1.5 eV too narrow.", "r²SCAN+U+rVV10 can choose the wrong magnetic order, or give one to a crystal that really has none."], "caution": "The crystal's structure or ground state is in some doubt; see the notes after the results.", "structure": {"cell": {"a": 6.608, "b": 3.819, "c": 6.23, "beta": 89.99}, "sites": [["Mn", "1a", 0, 0, 0], ["V", "1e", 0.5, 0.5, 0], ["Br", "2m", 0.3375, 0, 0.2406], ["Br", "2n", 0.1707, 0.5, 0.7563]], "relaxed_in": "r²SCAN+U+rVV10 (U = 1.7 eV on Mn and 1 eV on V)", "starting_structure": "a guess, made by putting other elements into another crystal's structure, and relaxing or resizing it with learned potentials"}, "values": {"filled_shells": {"Mn 3d": {"electrons_per_atom": 5.2, "centre_eV": -4.04, "lower_mark_eV": -5.0, "upper_mark_eV": -1.9}, "V 3d": {"electrons_per_atom": 3.7, "centre_eV": -0.84, "lower_mark_eV": -3.6, "upper_mark_eV": -0.1}, "Br 4p": {"electrons_per_atom": 5.5, "centre_eV": -3.16, "lower_mark_eV": -4.8, "upper_mark_eV": -1.7}}, "shares_within_0.3_eV_of_the_valence_band_top_percent": {"V 3d": 85, "Br 4p": 13, "Mn 3d": 1, "the rest": 1}, "shares_within_0.3_eV_of_the_conduction_band_bottom_percent": {"V 3d": 46, "Mn 3d": 40, "Br 4p": 8, "the rest": 6}, "shares_of_the_highest_filled_state_percent": {"V 3d": 82, "Br 4p": 17, "the rest": 1}, "shares_of_the_lowest_empty_state_percent": {"V 3d": 59, "Mn 3d": 25, "Br 4p": 8, "the rest": 8}}, "ground_state": {"method": "r²SCAN+U+rVV10", "program": "our DFT code", "energy_above_hull_meV_per_atom": 0, "magnetic_order": "antiferromagnetic"}, "notes_on_the_results": {"notes": ["The remaining notes are on the crystal's structure and ground state.", "In its magnetic order, a distortion shifts atoms by up to 0.02 Å, which is averaged out in the structure that is given."]}, "run_times": {"this_property": ["Our DFT code, r²SCAN+U+rVV10 single point with density of states (24 atoms, 48 k-points, 360-point k-mesh for the density of states, spin-polarised): 4.1 min on 16 vCPUs (Intel Xeon)."]}}